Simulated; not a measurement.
{"formula": "KCdAsF6", "space_group": "P312", "property": "effective masses", "method": {"name": "r²SCAN without spin–orbit coupling or phonons, as the bare bands' conductivity masses, averaged over each edge's carriers at 300 K", "program": "The DFT code and BoltzTraP2 26.3.1"}, "notes": ["A carrier's mass is the harmonic mean over directions.", "The distance to the next band is the least at one k-point, among the states within 0.1 eV of the edge.", "Values are capped at 50 mₑ. A heavier mass is only rough, and the interpolation's noise can make it far too light.", "Coordinates of k are in the reciprocal axes of the conventional cell.", "The remaining notes are on the crystal's structure and ground state.", "The gap of a halide in r²SCAN is typically 25 to 35% too narrow, by our tests."], "caution": "Some of these results are doubtful; see the notes after them.", "values": {"electron_mass_mₑ": 4.1, "electron_masses_by_direction_mₑ": {"in the ab plane": 12, "along c": 1.8}, "electron_density_of_states_mass_mₑ": 13, "effective_density_of_conduction_states_at_300_K_per_cm3": 1.1e+21, "conduction_bottom_at": "M", "distance_to_the_next_conduction_band_eV": 0.5, "hole_mass_mₑ": 12, "hole_masses_by_direction_mₑ": {"in the ab plane": 8.2, "along c": "over 50"}, "hole_density_of_states_mass_mₑ": 20, "effective_density_of_valence_states_at_300_K_per_cm3": 2.2e+21, "valence_top_at": "near k = (0.33, 0.31, 0.08)", "distance_to_the_next_valence_band_eV": 2.09}, "structure": {"cell": {"a": 5.802, "c": 5.429}, "sites": [["K", "1a", 0, 0, 0], ["Cd", "1d", "1/3", "2/3", 0.5], ["As", "1f", "2/3", "1/3", 0.5], ["F", "6l", 0.3828, 0.0226, 0.7063]], "relaxed_in": "r²SCAN", "starting_structure": "a calculated one from the Alexandria database"}, "ground_state": {"method": "r²SCAN", "program": "dft", "energy_above_hull_meV_per_atom": 152, "magnetic_order": "none"}, "notes_on_the_results": {"notes": ["Holes, whose edge lies at a point near k = (0.33, 0.31, 0.08): 8.15 mₑ in the ab plane and 100 along c, with a harmonic mean of 11.8. Their density-of-states mass, with all bands and valleys, is 19.8 mₑ. At the edge's own wavevector, the next band lies 2.16 eV lower. Among the states within 0.1 eV of the edge, that vertical distance falls to about 2.09 eV.", "HSE06 puts the conduction bottom at A, so the electrons' masses may differ from these."], "on_the_method": {"known_error": "We have no test on bands as narrow as its electrons' and holes', whose masses depend strongly on the functional, and whose real carriers often hop as small polarons."}}, "run_times": {"this_property": ["r²SCAN single point with band energies, 3 runs (9 atoms, 80 k-points): from 5 s (bands at 1 k-point) to 14 s (bands at 52 k-points) on 4 vCPUs (Intel Xeon), summing to 28 s.", "r²SCAN single point with band energies, 3 runs (9 atoms, 80 k-points): from 13 s (bands at 217 k-points) to 27 s (bands at 320 k-points) on 16 vCPUs (Intel Xeon), summing to 54 s.", "BoltzTraP2, band interpolation and Boltzmann transport (9 atoms, 2 bands, 236 irreducible k-points): 4 s on 4 vCPUs (AMD EPYC).", "Together these used 17 vCPU-minutes."]}}